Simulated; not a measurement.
{"formula": "PaVCl6", "space_group": "C2/m", "property": "effective masses", "method": {"name": "r²SCAN+U+rVV10 without spin–orbit coupling or phonons, as the bare bands' conductivity masses, averaged over each edge's carriers at 300 K", "program": "The DFT code and BoltzTraP2 26.3.1"}, "notes": ["A carrier's mass is the harmonic mean over directions.", "The distance to the next band is the least at one k-point, among the states within 0.1 eV of the edge.", "A density-of-states mass is that of one band with both spins which would hold as many carriers.", "The moments are held in their order, which a real crystal may have lost at 300 K. Another order, even of nearly the same energy, can halve or double a heavy mass.", "Values are capped at 50 mₑ. A heavier mass is only rough, and the interpolation's noise can make it far too light.", "These masses can depend strongly on the U, and with the same U two codes differed by a quarter in one of our tests. Real carriers in such a crystal may hop as small polarons, which are left out.", "In reality an actinide's 5f bands are much changed by spin–orbit coupling and by correlation, which are left out, so the figures for any edge that is made of them are only a rough guide.", "Coordinates of k are in the reciprocal axes of the conventional cell.", "The remaining notes are on the crystal's structure and ground state.", "Few compounds of Pa have been made, so a missing competing phase is likelier than usual.", "A partly filled 5f shell has several states in r²SCAN, and a calculation can end in one that is up to 0.1 eV per atom above the lowest, with another gap and another ranking of the magnetic orders.", "r²SCAN puts the filled 5f levels of protactinium too high and the empty ones too low, so the real gap may be much wider than r²SCAN's, as it was by 1.5 to 2 eV in our tests of three dioxides.", "With spin–orbit coupling a gap in r²SCAN+U+rVV10 is usually too narrow, so it needn't be nearer the real one than the gap without.", "r²SCAN+U+rVV10 can choose the wrong magnetic order, or give one to a crystal that really has none."], "caution": "Some of these results are doubtful; see the notes after them.", "values": {"electron_mass_mₑ": 3.2, "electron_masses_by_direction_mₑ": {"along [10−1]": 1.1, "along [101]": "over 50", "along b": "over 50"}, "electron_mass_within_layers_mₑ": 2.2, "electron_density_of_states_mass_mₑ": 8.5, "effective_density_of_conduction_states_at_300_K_per_cm3": 6.2e+20, "conduction_bottom_at": "near k = (0.34, 0.96, −0.19)", "distance_to_the_next_conduction_band_of_its_spin_eV": 0.08, "distance_to_the_conduction_bottom_of_the_other_spin_eV": 0.45, "hole_mass_mₑ": "over 50", "hole_masses_by_direction_mₑ": {"at 2° from [101]": "over 50", "along b": "over 50", "at 2° from [10−1]": "over 50"}, "hole_mass_within_layers_mₑ": "over 50", "hole_density_of_states_mass_mₑ": 23, "effective_density_of_valence_states_at_300_K_per_cm3": 2.8e+21, "valence_top_at": "zone-boundary point k = (0, 0, 0.5)", "distance_to_the_next_valence_band_of_its_spin_eV": 0.77, "distance_to_the_valence_top_of_the_other_spin_eV": 2.82}, "structure": {"cell": {"a": 6.359, "b": 10.951, "c": 6.346, "beta": 107.53}, "sites": [["Pa", "2a", 0, 0, 0], ["V", "2d", 0, 0.5, 0.5], ["Cl", "4i", 0.2536, 0, 0.7395], ["Cl", "8j", 0.2313, 0.3391, 0.7372]], "relaxed_in": "r²SCAN+U+rVV10 (U = 1 eV on V)", "starting_structure": "a calculated one from the Alexandria database"}, "ground_state": {"method": "r²SCAN+U+rVV10", "program": "dft", "energy_above_hull_meV_per_atom": 47, "magnetic_order": "ferromagnetic", "kind_of_order_is_decided_in_this_method": false}, "notes_on_the_results": {"notes": ["Electrons, whose edge lies at a point near k = (0.34, 0.96, −0.19): 1.11 mₑ along [10−1], 50 along [101] and 99 along b, with a harmonic mean of 3.21. Within the layers the mass runs from 1.11 mₑ along [10−1] to 50 along [101], with a harmonic mean of 2.17. Their density-of-states mass, that of one band with both spins which would hold as many carriers as all their valleys do, is 8.46 mₑ. At the edge's own wavevector, the next band of its spin lies 0.22 eV higher. Among the states within 0.1 eV of the edge, that vertical distance falls to about 0.08 eV. The other spin's edge lies about 0.45 eV higher.", "Holes, whose edge lies at the zone-boundary point k = (0, 0, 0.5): 68 mₑ at 2° from [101], 400 along b and 560 at 2° from [10−1], with a harmonic mean of 160. Within the layers the mass runs from 68 mₑ at 2° from [101] to 560 at 2° from [10−1], with a harmonic mean of 120. Their density-of-states mass, that of one band with both spins which would hold as many carriers as all their valleys do, is 23.2 mₑ. At the edge's own wavevector, the next band of its spin lies 0.96 eV lower. Among the states within 0.1 eV of the edge, that vertical distance falls to about 0.77 eV. The other spin's edge lies about 2.82 eV lower.", "HSE06 puts the valence top at zone-boundary point k = (0, 1, 0.5), so the holes' masses may differ from these.", "The gap of these bands, 1.12 eV, is well under HSE06's, 3.20, so their edges may be other states than the real ones, or have other shapes.", "The remaining notes are on the crystal's structure and ground state.", "The ground state's moments on protactinium are the spins alone, without the orbital moments that spin–orbit coupling brings. The real moments on protactinium, and their order, may be quite different, or they may vanish.", "The magnetic order is undecided, since the lowest states are too close to rank with confidence."], "on_the_method": {"known_error": "We have no test on magnets or on bands as narrow as its electrons' and holes', whose masses depend strongly on the functional and the U, and whose real carriers often hop as small polarons."}}, "run_times": {"this_property": ["r²SCAN+U+rVV10 single point with band energies, 6 runs (8 atoms, 192 k-points, spin-polarised): from 22 s (bands at 2 k-points) to 53 s (bands at 320 k-points) on 16 vCPUs, summing to 3.6 min.", "BoltzTraP2, band interpolation and Boltzmann transport (8 atoms, 6 bands, 614 irreducible k-points): 8 s on 4 vCPUs (AMD EPYC).", "Together these used 59 vCPU-minutes."]}}